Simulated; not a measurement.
{"formula": "Cs2GdYTe4", "space_group": "P-3m1", "property": "orbital make-up of the electronic states", "method": {"name": "r²SCAN+rVV10, with Löwdin's projections of the states", "program": "our DFT code", "known_error": "In our tests on 61 crystals, our DFT code and VASP agreed within 0.05 eV on a centre and 1 point on a share nine times in ten, but another choice of orbitals often changes a share by 10 to 60% of itself, and typically moves a centre by 0.1 eV, or by 0.3 for an early metal's d and 0.7 for a metal's p."}, "notes": ["Our DFT code projects the states on free atoms' orbitals, made orthogonal by Löwdin's method, and our own script averages over energy, so counts and shares are approximate.", "A shell's centre is the mean energy of the middle 80% of its filled states, over all its element's atoms, and its marks are the means around their 10% and 90% points. Its count includes its share of the bonds, so a formally empty shell has one too.", "r²SCAN puts Gd's filled 4f states about 3 eV too high, and its empty ones too low.", "Energies are from the valence-band top, and states are counted down to −12 eV, or −17 for Cs 5p, Gd 5d, Y 4d, Te 5s and Te 5p. A shell may have gaps between its marks, so its centre is a mean and needn't be a level. Weight in a distant band can pull a mark far out, and the centre too.", "The shares of the highest filled and the lowest empty state are means over any states that are degenerate with them. Those within 0.3 eV can differ, since a flatter band nearby can outweigh that state.", "The rest of the states lies in shells that aren't named, such as most elements' outer s, or in no orbital, as between the atoms. Most metals' empty p shells aren't projected on, so their neighbours' counts and shares take in part of that weight.", "The empty d shell of Cs isn't projected on, so the other atoms' shares take in part of that weight.", "The d shells of Gd and Y are wide enough to take in part of the neighbours' states, so their weight in the filled states can be too high.", "These states are calculated without spin–orbit coupling, which would split Cs 5p, Gd 4f and Te 5p.", "The remaining notes are on the crystal's structure and ground state.", "The gap in r²SCAN+rVV10 is typically 20 to 30% too narrow, by our tests.", "With spin–orbit coupling a gap in r²SCAN+rVV10 is usually too narrow, so it needn't be nearer the real one than the gap without.", "r²SCAN+rVV10 can choose the wrong magnetic order, or give one to a crystal that really has none."], "values": {"filled_shells": {"Cs 5p": {"electrons_per_atom": 6.0, "centre_eV": -8.62, "lower_mark_eV": -9.1, "upper_mark_eV": -8.4}, "Gd 5d": {"electrons_per_atom": 1.8, "centre_eV": null, "lower_mark_eV": null, "upper_mark_eV": -1.1}, "Gd 4f": {"electrons_per_atom": 7.1, "centre_eV": -5.02, "lower_mark_eV": -5.1, "upper_mark_eV": -5.0}, "Y 4d": {"electrons_per_atom": 1.8, "centre_eV": null, "lower_mark_eV": null, "upper_mark_eV": -1.1}, "Te 5s": {"electrons_per_atom": 1.7, "centre_eV": -10.08, "lower_mark_eV": -10.4, "upper_mark_eV": -9.0}, "Te 5p": {"electrons_per_atom": 4.8, "centre_eV": -1.52, "lower_mark_eV": -2.6, "upper_mark_eV": -0.6}}, "shares_within_0.3_eV_of_the_valence_band_top_percent": {"Te 5p": 92, "Gd 4f": 2, "Gd 5d": 2, "Y 4d": 2, "the rest": 2}, "shares_within_0.3_eV_of_the_conduction_band_bottom_percent": {"Gd 5d": 39, "Gd 4f": 20, "Y 4d": 19, "Te 5p": 5, "the rest": 17}, "shares_of_the_highest_filled_state_percent": {"Te 5p": 98, "the rest": 2}, "shares_of_the_lowest_empty_state_percent": {"Gd 5d": 43, "Y 4d": 30, "Te 5p": 4, "the rest": 23}}, "structure": {"cell": {"a": 4.519, "c": 17.697}, "sites": [["Cs", "2d", "1/3", "2/3", 0.2508], ["Gd", "1a", 0, 0, 0], ["Y", "1b", 0, 0, 0.5], ["Te", "2d", "1/3", "2/3", 0.5956], ["Te", "2d", "1/3", "2/3", 0.9029]], "relaxed_in": "r²SCAN+rVV10", "starting_structure": "a calculated one from the Open Quantum Materials Database"}, "ground_state": {"method": "r²SCAN+rVV10", "program": "our DFT code", "energy_above_hull_meV_per_atom": 0, "magnetic_order": "antiferromagnetic"}, "notes_on_the_results": {"notes": ["Part of Gd 5d lies far down, among the s bands, which pull its lower mark down to −8.8 eV, and can pull its centre too, which comes out at −2.29 eV, so neither is given as a value.", "Part of Y 4d lies far down, among the s bands, which pull its lower mark down to −8.5 eV, and can pull its centre too, which comes out at −2.22 eV, so neither is given as a value.", "The highest energy at which Cs 5p holds most of the states is −8.21 eV, and the next band begins 3.15 eV above that."]}, "run_times": {"this_property": ["Our DFT code, r²SCAN+rVV10 single point with density of states (16 atoms, 72 k-points, 336-point k-mesh for the density of states, spin-polarised): 2.3 min on 16 vCPUs (Intel Xeon)."]}}